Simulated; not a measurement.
{"formula": "Rb3Ta(O2)4", "space_group": "I-42m", "property": "effective masses", "method": {"name": "r²SCAN without spin–orbit coupling or phonons, as the bare bands' conductivity masses, averaged over each edge's carriers at 300 K", "program": "The DFT code and BoltzTraP2 26.3.1", "known_error": "We have no test on bands as narrow as its holes', whose masses depend strongly on the functional, and whose real carriers often hop as small polarons, while in our tests the electrons' masses of 12 semiconductors were 8% off HSE06's."}, "notes": ["A carrier's mass is the harmonic mean over directions.", "The distance to the next band is the least at one k-point, among the states within 0.1 eV of the edge.", "Values are capped at 50 mₑ. A heavier mass is only rough, and the interpolation's noise can make it far too light.", "Coordinates of k are in the reciprocal axes of the conventional cell.", "The remaining notes are on the crystal's structure and ground state.", "In a wide-gap oxide of Ti, V, Nb, Ta, Mo or W, the gap in r²SCAN is typically 0 to 15% below the measured edge of absorption, by our tests."], "caution": "Some of these results are doubtful; see the notes after them.", "structure": {"cell": {"a": 7.096, "c": 7.977}, "sites": [["Rb", "2a", 0, 0, 0], ["Rb", "4d", 0, 0.5, 0.25], ["Ta", "2b", 0, 0, 0.5], ["O", "8i", 0.135, 0.135, 0.3153], ["O", "8i", 0.2045, 0.2045, 0.4809]], "relaxed_in": "r²SCAN", "starting_structure": "a calculated one from the Materials Project"}, "values": {"electron_mass_mₑ": 1.5, "electron_masses_by_direction_mₑ": {"in the ab plane": 2.6, "along c": 0.82}, "electron_density_of_states_mass_mₑ": 2.5, "effective_density_of_conduction_states_at_300_K_per_cm3": 1e+20, "conduction_bottom_at": "near k = (0, 0, 0.66)", "distance_to_the_next_conduction_band_eV": 0.13, "hole_mass_mₑ": 6.9, "hole_masses_by_direction_mₑ": {"in the ab plane": 4.7, "along c": "over 50"}, "hole_density_of_states_mass_mₑ": 10, "effective_density_of_valence_states_at_300_K_per_cm3": 8.1e+20, "valence_top_at": "zone-boundary point k = (0.5, 0.5, 0)", "distance_to_the_next_valence_band_eV": 0.06}, "ground_state": {"method": "r²SCAN", "program": "dft", "energy_above_hull_meV_per_atom": 96, "magnetic_order": "none"}, "notes_on_the_results": {"notes": ["Holes, whose edge lies at the zone-boundary point k = (0.5, 0.5, 0): 4.69 mₑ in the ab plane and 100 along c, with a harmonic mean of 6.87. Their density-of-states mass, with all bands and valleys, is 10.2 mₑ. At the edge's own wavevector, the next band lies 0.19 eV lower. Among the states within 0.1 eV of the edge, that vertical distance falls to about 0.06 eV.", "HSE06 puts the conduction bottom at zone-boundary point k = (0, 0, 1), so the electrons' masses may differ from these."]}, "run_times": {"this_property": ["r²SCAN single point with band energies, 2 runs (12 atoms, 75 k-points): 11 s (bands at 3 k-points) and 15 s (bands at 36 k-points) on 4 vCPUs (AMD EPYC).", "r²SCAN single point with band energies, 4 runs (12 atoms, 75 k-points): from 14 s (bands at 197 k-points) to 19 s (bands at 320 k-points) on 16 vCPUs (AMD EPYC), summing to 62 s.", "BoltzTraP2, band interpolation and Boltzmann transport (12 atoms, 7 bands, 389 irreducible k-points): 13 s on 4 vCPUs (AMD EPYC).", "Together these used 19 vCPU-minutes."]}}